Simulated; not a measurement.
{"formula": "TlBi2Cl7", "space_group": "P-1", "property": "relaxed structure and formation energy", "method": {"name": "r²SCAN+rVV10", "program": "dft", "known_error": "On compounds with a large volume per atom in our tests, it missed measured formation enthalpies by 0.06 eV per atom and volumes by 1.7% on average. Its competing phases and elements may have used one too. Put on one zero, their energies agreed within 0.13 meV per atom in nine of ten, but about one magnetic run in fifty ended in another state."}, "notes": ["A learned potential took the relaxation's first steps, and DFT finished it. No distortion of lower symmetry was looked for, except any that an order of spins or orbitals brings, so the crystal may be unstable against one.", "The values with spin–orbit coupling rest on a further run, with no atom moved. All the others leave it out. In our tests on four compounds of Pb, formation energies lay 0.12 eV per atom below measured enthalpies on average without the coupling, and 0.03 below with it.", "The hull is built from a list of measured and predicted phases of these elements, in the same method. Most of those were relaxed by a learned potential and then loosely by DFT, which in a few left the potential's cell as it was.", "Without spin–orbit coupling, which lowers free atoms of Tl, Pb, Bi and Po, the cohesive energy is too high.", "A label such as Bi1 counts that element's sites, in the structure's order.", "The formation energy is relative to hcp Tl, rhombohedral Bi and Cl₂ molecules.", "Our list of phases has no other structure of this formula, so none was compared.", "Without spin–orbit coupling, the gap in r²SCAN+rVV10 of a compound of Pb, Bi or Po can be far wider than the real one, as it is in PbTe and Bi₂Te₃.", "With spin–orbit coupling a gap in r²SCAN+rVV10 is usually too narrow, so it needn't be nearer the real one than the gap without."], "values": {"formation_energy_eV_per_atom": -1.248, "energy_above_hull_meV_per_atom": 0, "cohesive_energy_eV_per_atom": 2.91, "band_gap_eV": 3.58, "gap_is_direct": false, "least_direct_gap_eV": 3.76, "density_g_per_cm3": 5.07, "volume_Å3_per_atom": 28.48, "magnetic_order": "none", "formation_energy_with_spin_orbit_eV_per_atom": -1.143, "band_gap_with_spin_orbit_eV": 2.81, "least_direct_gap_with_spin_orbit_eV": 2.86, "dimensions_of_bonding": 3, "is_polar": false, "nearest_neighbours_Å": {"Bi–Cl": 2.57, "Tl–Cl": 3.24}, "neighbours": {"Tl": "11 Cl at 3.24 to 3.89 Å", "Bi1 and Bi2": "7 Cl at 2.57 to 3.26 Å", "Cl1": "2 Bi at 2.62 and 3.10 Å and 2 Tl at 3.34 and 3.88 Å", "Cl2, Cl4 and Cl5": "2 Bi at 2.63 to 2.99 Å (Bi–Cl–Bi 106 to 112°) and 1 Tl at 3.25 to 3.58 Å", "Cl3": "2 Bi at 2.68 and 2.90 Å (102° apart) and 2 Tl at 3.24 and 3.40 Å", "Cl6": "1 Bi at 2.57 Å and 3 Tl (1 at 3.25, 1 at 3.55 and 1 at 3.63 Å)", "Cl7": "3 Bi (1 at 2.67, 1 at 2.98 and 1 at 3.26 Å)"}, "lowest_mixture_of_other_formulas": [{"formula": "BiCl3", "space_group": "Cmc2_1", "share_of_atoms": 0.6, "formation_energy_eV_per_atom": -1.23, "structure_is_from": "our own calculations"}, {"formula": "Tl2BiCl5", "space_group": "Pnma", "share_of_atoms": 0.4, "formation_energy_eV_per_atom": -1.276, "structure_is_from": "Alexandria"}], "energy_above_that_mixture_meV_per_atom": 0}, "structure": {"cell": {"a": 6.844, "b": 8.696, "c": 10.667, "alpha": 75.38, "beta": 72.25, "gamma": 73.34}, "sites": [["Tl", "2i", 0.0748, 0.165, 0.128], ["Bi", "2i", 0.318, 0.6292, 0.1637], ["Bi", "2i", 0.4215, 0.2538, 0.53], ["Cl", "2i", 0.0874, 0.2463, 0.8026], ["Cl", "2i", 0.1738, 0.3479, 0.3612], ["Cl", "2i", 0.2556, 0.4893, 0.9865], ["Cl", "2i", 0.2775, 0.8497, 0.326], ["Cl", "2i", 0.3027, 0.9467, 0.6231], ["Cl", "2i", 0.3595, 0.8708, 0.969], ["Cl", "2i", 0.3527, 0.5462, 0.6485]], "relaxed_in": "r²SCAN+rVV10", "before_relaxation": {"source": "a calculated one from the Materials Project", "space_group": "P-1", "cell": {"a": 7.028, "b": 8.743, "c": 10.793, "alpha": 75.65, "beta": 72.41, "gamma": 72.99}, "sites": [["Tl", "2i", 0.0584, 0.1676, 0.128], ["Bi", "2i", 0.3148, 0.629, 0.1626], ["Bi", "2i", 0.4288, 0.2549, 0.5272], ["Cl", "2i", 0.0802, 0.2546, 0.7967], ["Cl", "2i", 0.1858, 0.349, 0.3622], ["Cl", "2i", 0.2613, 0.4817, 0.9885], ["Cl", "2i", 0.2904, 0.8478, 0.3188], ["Cl", "2i", 0.3019, 0.9513, 0.618], ["Cl", "2i", 0.3406, 0.872, 0.9724], ["Cl", "2i", 0.351, 0.5497, 0.6457]]}}, "notes_on_the_results": {"notes": ["Through its 11 Cl, Tl shares faces with 1 Tl and 2 Bi, edges with 2 Tl and 5 Bi, and corners with 2 Tl and 4 Bi. Through its 7 Cl, Bi1 shares faces with 2 Tl, edges with 3 Tl and 3 Bi, and a corner with 1 Bi. Through its 7 Cl, Bi2 shares edges with 2 Tl and 4 Bi, and corners with 4 Tl and 1 Bi.", "No moments survive from a start with parallel spins.", "The band gap is indirect, from the zone-boundary point k = (0, 0.5, 0) to the zone-boundary point k = (0.5, 0, 0). The least direct gap lies at a point near k = (0.46, −0.18, 0.11). Here k is in the reciprocal axes of the conventional cell."]}, "run_times": {"relaxation_and_ground_state": ["The learned potential PET-MAD, first guess at the structure, which DFT may not use (20 atoms): 8 s on 4 vCPUs (Intel Xeon).", "r²SCAN+rVV10 single point (20 atoms, 18 k-points, spin-polarised): 13 s on 16 vCPUs (AMD EPYC).", "r²SCAN+rVV10 single point (20 atoms, 12 k-points): 14 s on 4 vCPUs (AMD EPYC).", "r²SCAN+rVV10 relaxation, 2 runs (20 atoms): 17 s (72 k-points, 2 steps) and 20 s (18 k-points, 9 steps) on 16 vCPUs (AMD EPYC).", "r²SCAN+rVV10 single point with band energies, 3 runs (20 atoms, 18 k-points): from 11 s (bands at 30 k-points) to 31 s (bands at 94 k-points) on 16 vCPUs (AMD EPYC), summing to 54 s.", "r²SCAN+rVV10+SOC single point with band energies, 2 runs (20 atoms, 12 k-points): 25 s (bands at 16 k-points) and 39 s (with a search for the band edges over many further k-points) on 16 vCPUs (AMD EPYC).", "Together these used 46 vCPU-minutes."]}}